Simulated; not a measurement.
{"formula": "Sb0.25Bi1.75Se3", "space_group": "Pnma", "property": "random alloy", "of": {"alloy": "(Sb1-xBix)2Se3", "x": 0.875}, "method": {"name": "r²SCAN+rVV10 on a special quasirandom cell of 80 atoms, at 0 K and without the entropy of mixing; the gap is HSE06's without spin–orbit coupling, self-consistent on one k-point, plus what a dense mesh adds in the end members, and with degenerate band edges averaged", "program": "The DFT code, and icet 4.0 for the arrangement", "known_error": "In our tests on 56 compounds of Tl, Pb or Bi, HSE06 without spin–orbit coupling missed the measured gap by 0.5 eV on average, and was usually too wide."}, "notes": ["A point with no name holds a band edge of an end member, and in the alloy may lie on a valley's slope.", "The cell holds only 4 Sb atoms, so it is a rough stand-in for a random alloy, above all for the bowing.", "Sb is spread evenly over 2 kinds of site, though real atoms may prefer one.", "The formation energy is relative to rhombohedral Bi, rhombohedral Sb and trigonal Se.", "Coordinates of k are in the reciprocal axes of the conventional cell."], "caution": "Some of these results are doubtful; see the notes after them.", "structure": {"cell": {"a": 11.98, "b": 4.105, "c": 11.543}, "sites": [[{"Sb": 0.125, "Bi": 0.875}, "4c", 0.0168, 0.25, 0.1709], [{"Sb": 0.125, "Bi": 0.875}, "4c", 0.3462, 0.25, 0.9612], ["Se", "4c", 0.0532, 0.25, 0.6327], ["Se", "4c", 0.2151, 0.25, 0.303], ["Se", "4c", 0.3742, 0.25, 0.5529]], "relaxed_in": "r²SCAN+rVV10", "starting_structure": "one between the relaxed Sb2Se3 and Bi2Se3, both begun in the structure of Sb2Se3, which is a measured one from the Crystallography Open Database"}, "values": {"band_gap_eV": 1.5, "band_gap_with_spin_orbit_eV": 1.05, "gap_type": null, "valence_top_at": "near k = (0, 0, 0.18)", "conduction_bottom_at": "near k = (0, 0, 0.18)", "gaps_to_the_conduction_edge_at_other_points_eV": {"near k = (0, 0.14, 0)": 1.58, "near k = (0.27, 0.29, 0)": 1.62, "zone-boundary point k = (0.5, 0, 0)": 1.85}, "bowing_at_this_x_eV": 0.24, "bowing_with_spin_orbit_eV": 0.4, "end_members_gaps_in_this_structure_eV": {"Sb2Se3": 1.45, "Bi2Se3": 1.54}, "mixing_energy_meV_per_atom": 0.4, "interaction_parameter_eV_per_shared_site": 0.008, "formation_energy_eV_per_atom": -0.41, "density_g_per_cm3": 7.41, "volume_Å3_per_atom": 28.39, "volume_above_vegards_law_percent": 0.1}, "ground_state": {"method": "r²SCAN+rVV10", "program": "dft", "energy_above_hull_meV_per_atom": 10}, "notes_on_the_results": {"notes": ["The direct and indirect gaps are too close to tell which is the smaller.", "The gap with spin–orbit coupling is HSE06's, less the 0.45 eV that the coupling takes from r²SCAN+rVV10's gap in this cell.", "Among measured and predicted phases the hull is of Bi2Se3 (R-3m) and another form of Sb2Se3 (Pnma), and lies 10 meV per atom below the end members in this structure, from which the mixing energy is taken.", "The structure is the supercell's average, in Sb2Se3's symmetry, and the atoms lie up to 0.12 Å from its sites. A learned potential took the relaxation's first steps, and DFT finished it."]}, "run_times": {"this_property": ["r²SCAN+rVV10 single point, 2 runs (20 atoms): 16 s (12 k-points) and 2.4 min (20 k-points, spin-polarised) on 4 vCPUs.", "r²SCAN+rVV10 relaxation (20 atoms, 20 k-points, 9 steps): 46 s on 16 vCPUs (Intel Xeon).", "r²SCAN+rVV10 relaxation (20 atoms, 84 k-points, 6 steps): 5 s on one H100 GPU.", "r²SCAN+rVV10 single point with band energies, 3 runs (20 atoms, 20 k-points): from 31 s (bands at 41 k-points) to 59 s (bands at 37 k-points) on 4 vCPUs, summing to 2.2 min.", "r²SCAN+rVV10+SOC single point with band energies (20 atoms, 12 k-points, bands at 15 k-points): 2.5 min on 4 vCPUs (Intel Xeon Platinum 8375C).", "The learned potential PET-MAD, first guess at the structure, which DFT may not use (20 atoms): 19 s on 4 vCPUs (AMD EPYC).", "r²SCAN+rVV10 single point, 3 runs (20 atoms): from 22 s (32 k-points) to 36 s (20 k-points, spin-polarised) on 4 vCPUs (AMD EPYC), summing to 82 s.", "r²SCAN+rVV10 relaxation, 3 runs: from 15 s (20 atoms, 84 k-points, 2 steps) to 2.9 min (80 atoms, 2×2×2 k-mesh, 7 steps) on 16 vCPUs (AMD EPYC), summing to 3.5 min.", "r²SCAN+rVV10 single point with band energies, 5 runs: from 17 s (20 atoms, 20 k-points, bands at 22 k-points) to 51 s (80 atoms, 1 k-point, bands at 5 k-points) on 16 vCPUs (AMD EPYC), summing to 2.3 min.", "r²SCAN+rVV10 single point with band energies, 2 runs (20 atoms, 4 k-points, bands at 6 k-points): 18 to 20 s each on 4 vCPUs (AMD EPYC).", "The learned potential PET-MAD, relaxations of the shaken end members, with the choice of their supercell (80 atoms): 34 s on 4 vCPUs (Intel Xeon).", "HSE06 single point with band energies, 2 runs (20 atoms, 32 k-points, bands at 6 k-points): 35 to 50 s each on 32 vCPUs (AMD EPYC).", "HSE06 single point with band energies, 2 runs (20 atoms, 4 k-points, bands at 6 k-points): 80 to 95 s each on 16 vCPUs (AMD EPYC).", "icet and the learned potential PET-MAD, search for a special quasirandom structure, and its relaxation to start DFT from (80 atoms): 37 s on 4 vCPUs (Intel Xeon).", "r²SCAN+rVV10+SOC single point with band energies, 3 runs: from 16 s (20 atoms, 4 k-points, bands at 6 k-points) to 2.4 min (80 atoms, 1 k-point, bands at 1 k-point) on 16 vCPUs (AMD EPYC), summing to 3.0 min.", "HSE06 single point with unfolded bands (80 atoms, 1 k-point, bands at 4 k-points): 42 min on 32 vCPUs (AMD EPYC).", "Together these used 27 vCPU-hours and 5 s of an H100.", "Of these, the runs added for a random alloy's supercell (methods run: r²SCAN+rVV10, a learned potential, HSE06, r²SCAN+rVV10+SOC) used 27 vCPU-hours and 5 s of an H100.", "A calculation may also rest on runs that weren't added for it.", "Its runs, timed or not, include those on its pure end members."]}}